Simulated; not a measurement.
{"formula": "Sr2YCu2FeO7", "space_group": "Ima2", "property": "effective masses", "method": {"name": "r²SCAN+U without spin–orbit coupling or phonons, as the bare bands' conductivity masses, averaged over each edge's carriers at 300 K", "program": "The DFT code and BoltzTraP2 26.3.1", "known_error": "We have no test on magnets, whose masses depend strongly on the functional and the U."}, "notes": ["A carrier's mass is the harmonic mean over directions.", "The distance to the next band is the least at one k-point, among the states within 0.1 eV of the edge.", "The moments are held in their order, which a real crystal may have lost at 300 K. Another order, even of nearly the same energy, can halve or double a heavy mass.", "Values are capped at 50 mₑ. A heavier mass is only rough, and the interpolation's noise can make it far too light.", "These masses can depend strongly on the U, and with the same U two codes differed by a quarter in one of our tests. Real carriers in such a crystal may hop as small polarons, which are left out.", "Coordinates of k are in the reciprocal axes of the conventional cell.", "The remaining notes are on the crystal's structure and ground state.", "r²SCAN binds monovalent Cu in oxides too weakly against divalent Cu and the metal, by about 0.1 eV for each Cu atom in our test against measurement. So it makes Cu₂O unstable against CuO and Cu, though the real one is stable.", "r²SCAN+U can choose the wrong magnetic order, or give one to a crystal that really has none."], "caution": "Some of these results are doubtful; see the notes after them.", "structure": {"cell": {"a": 22.99, "b": 5.452, "c": 5.377}, "sites": [["Sr", "8c", 0.1499, 0.0134, 0], ["Y", "4a", 0, 0, 0.0032], ["Cu", "8c", 0.0713, 0.5004, 0.0035], ["Fe", "4b", 0.25, 0.5669, 0.9555], ["O", "4b", 0.25, 0.6138, 0.6028], ["O", "8c", 0.0615, 0.2471, 0.251], ["O", "8c", 0.0644, 0.748, 0.2558], ["O", "8c", 0.1743, 0.0394, 0.5213]], "relaxed_in": "r²SCAN+U (U = 2.5 eV on Fe)", "starting_structure": "a calculated one from the Materials Project"}, "values": {"electron_mass_mₑ": 1.1, "electron_masses_by_direction_mₑ": {"along c": 0.72, "along b": 0.73, "along a": "over 50"}, "electron_density_of_states_mass_mₑ": 2.4, "effective_density_of_conduction_states_at_300_K_per_cm3": 9.1e+19, "conduction_bottom_at": "zone-boundary point k = (0, 0.5, 0.5)", "distance_to_the_next_conduction_band_of_its_spin_eV": 0.0, "hole_mass_mₑ": 0.6, "hole_masses_by_direction_mₑ": {"along b": 0.34, "along c": 0.49, "along a": "over 50"}, "hole_density_of_states_mass_mₑ": 2.4, "effective_density_of_valence_states_at_300_K_per_cm3": 9.1e+19, "valence_top_at": "near k = (0.03, 0.48, 0.01)", "distance_to_the_next_valence_band_of_its_spin_eV": 0.0}, "ground_state": {"method": "r²SCAN+U", "program": "dft", "energy_above_hull_meV_per_atom": 7, "magnetic_order": "antiferromagnetic"}, "notes_on_the_results": {"notes": ["Electrons, whose edge lies at the zone-boundary point k = (0, 0.5, 0.5): 0.72 mₑ along c, 0.73 along b and 88 along a, with a harmonic mean of 1.08. Their density-of-states mass, with all bands and valleys, is 2.36 mₑ. At the edge's own wavevector, the next band of its spin lies 0.03 eV higher. Among the states within 0.1 eV of the edge, that vertical distance falls to zero.", "Holes, whose edge lies at a point near k = (0.03, 0.48, 0.01): 0.34 mₑ along b, 0.49 along c and over 780 along a, with a harmonic mean of 0.60. Their density-of-states mass, with all bands and valleys, is 2.37 mₑ. At the edge's own wavevector, the next band of its spin lies 0.02 eV lower. Among the states within 0.1 eV of the edge, that vertical distance falls to zero.", "HSE06 puts the valence top at zone-boundary point k = (0.5, 0.5, 0), so the holes' masses may differ from these.", "The gap of these bands, 0.50 eV, is well under HSE06's, 2.81, but HSE06 can overstate the gaps of such compounds, so either may be the nearer.", "The real crystal may be a metal, without these band edges.", "The remaining notes are on the crystal's structure and ground state.", "Learned potentials relaxed some other structures of this formula and put them higher, and DFT didn't calculate them, so one may still be lower.", "The crystal has moments on Cu, which has no U, and in our tests on such compounds the gap in r²SCAN+U was typically a third of HSE06's."]}, "run_times": {"this_property": ["r²SCAN+U single point with band energies, 7 runs (26 atoms, 147 k-points, spin-polarised): from 55 s (bands at 2 k-points) to 4.4 min (bands at 320 k-points) on 16 vCPUs (AMD EPYC), summing to 19 min.", "BoltzTraP2, band interpolation and Boltzmann transport (26 atoms, 8 bands, 844 irreducible k-points): 38 s on 4 vCPUs (AMD EPYC).", "Together these used 5.2 vCPU-hours."]}}